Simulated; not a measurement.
{"formula": "CsSrPdF6", "space_group": "Imma", "property": "band gap", "method": {"name": "HSE06, without phonons or spin–orbit coupling", "program": "dft", "known_error": "In our one test on a magnet of a 4d or 5d metal HSE06's gap was about 2 eV wider than the measured one, and in 44 magnetic insulators of 3d metals it missed by 0.7 eV on average."}, "notes": ["HSE06's band edges were sought on its k-mesh, at points where the ground state's bands lie at or near their edges, and where its own levels pointed to a narrower gap. So a place that symmetry doesn't fix is usually taken from those bands, and is only rough.", "Excitations within a partly filled d shell can absorb light far below this gap.", "Coordinates of k are in the reciprocal axes of the conventional cell.", "The remaining notes are on the crystal's structure and ground state.", "r²SCAN can choose the wrong magnetic order, or give one to a crystal that really has none."], "structure": {"cell": {"a": 7.958, "b": 8.052, "c": 10.298}, "sites": [["Cs", "4e", 0, 0.25, 0.6545], ["Sr", "4c", 0.25, 0.25, 0.25], ["Pd", "4a", 0, 0, 0], ["F", "4e", 0, 0.25, 0.0754], ["F", "4e", 0, 0.25, 0.3717], ["F", "16j", 0.1745, 0.0249, 0.8672]], "relaxed_in": "r²SCAN", "starting_structure": "a calculated one from the Alexandria database"}, "values": {"band_gap_eV": 3.25, "gap_type": "direct", "valence_top_at": "near k = (0.42, 0.5, 0.5)", "conduction_bottom_at": "near k = (0.42, 0.5, 0.5)", "least_direct_gap_eV": 3.25, "sizes_of_the_largest_moments_within_atomic_spheres_μB": {"Pd": 0.61}}, "ground_state": {"method": "r²SCAN", "program": "dft", "energy_above_hull_meV_per_atom": 41, "band_gap_eV": 1.49, "magnetic_order": "antiferromagnetic"}, "notes_on_the_results": {"notes": ["The valence bands are as high at the zone-boundary point k = (0.5, 0.5, 0), to within 0.01 eV."]}, "run_times": {"this_property": ["HSE06 single point with band energies (18 atoms, 3×3×3 k-mesh, bands at 8 k-points, spin-polarised): 66 s on 16 vCPUs (Intel Xeon)."]}}